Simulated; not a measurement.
{"formula": "Pd9AgBi2", "space_group": "P4/mmm", "property": "plasma frequency and Fermi velocity", "method": {"name": "r²SCAN", "program": "The DFT code and BoltzTraP2 26.3.1", "known_error": "In our tests on 28 metals, its plasma frequencies missed the measured ones by 13% in the median and were mostly too high, most of all in the magnets Fe and FeSn, at 1.7 and 2.6 times the measured."}, "notes": ["BoltzTraP2 interpolated the bands from 676 irreducible k-points. The sums over the Fermi surface are at 300 K, without spin–orbit coupling. The plasma frequency is Drude's, unscreened. All electrons are taken to have one mean free path λ, which isn't calculated. Correlations that make electrons heavier are left out."], "structure": {"cell": {"a": 4.054, "c": 12.132}, "sites": [["Pd", "1a", 0, 0, 0], ["Pd", "2e", 0, 0.5, 0.5], ["Pd", "2g", 0, 0, 0.3356], ["Pd", "4i", 0, 0.5, 0.1608], ["Ag", "1c", 0.5, 0.5, 0], ["Bi", "2h", 0.5, 0.5, 0.3219]], "relaxed_in": "r²SCAN", "starting_structure": "a calculated one from the Alexandria database"}, "values": {"plasma_frequency_eV": 2.73, "rms_fermi_velocity_1e5_m_per_s": 2.85, "resistivity_times_mean_free_path_1e-16_ohm_m2": 22.5, "lowest_plasma_frequency_eV": 2.65, "highest_plasma_frequency_eV": 2.77, "resistivity_times_mean_free_path_along_best_axis_1e-16_ohm_m2": 21.8, "resistivity_times_mean_free_path_along_worst_axis_1e-16_ohm_m2": 22.9}, "ground_state": {"method": "r²SCAN", "program": "dft", "energy_above_hull_meV_per_atom": 8, "magnetic_order": "none"}, "notes_on_the_results": {"notes": ["The plasma frequency is 2.77 eV in the ab plane and 2.65 along c, with a root mean square of 2.73. On their own k-mesh, these sums have 0.58 states per eV and atom at the Fermi level.", "The resistivity times λ is 22.9 × 10⁻¹⁶ Ω m² in the ab plane and 21.8 along c, with a harmonic mean of 22.5."]}, "run_times": {"this_property": ["r²SCAN single point with band energies (12 atoms, 256 k-points, bands at 50 k-points): 25 s on 4 vCPUs (AMD EPYC).", "r²SCAN single point with band energies, 6 runs (12 atoms, 256 k-points): from 10 s (bands at 270 k-points) to 29 s (bands at 320 k-points) on 16 vCPUs (AMD EPYC), summing to 2.2 min.", "BoltzTraP2, band interpolation and Boltzmann transport, 4 runs (12 atoms): from 4 s (10 bands, 50 irreducible k-points) to 7 s (10 bands, 676 irreducible k-points) on 4 vCPUs (Intel Xeon), summing to 20 s.", "Together these used 38 vCPU-minutes."]}}